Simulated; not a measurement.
{"formula": "KCaInTe3", "space_group": "Cmcm", "property": "Bader charges", "method": {"name": "r²SCAN+rVV10, with Bader's analysis of the density", "program": "our DFT code", "known_error": "In our tests on over 100 crystals, our DFT code's and VASP's mean charges of an element differed by 0.01 e in the median, and by about 0.3 e at most, in perchlorates, where our DFT code's match a calculation with all the electrons."}, "notes": ["Sites are numbered by element in the order of the structure's list, and are given only where an element's atoms differ by 0.05 e or more.", "A Bader charge is not an oxidation state: in a salt it's usually smaller, and in an alloy it also counts how the atoms share the space.", "Our own script averages the atoms' charges, and gives any maximum of the density on a bond between two like atoms of a non-metal or metalloid to those atoms.", "The values leave out spin–orbit coupling.", "The remaining notes are on the crystal's structure and ground state.", "The gap in r²SCAN+rVV10 is typically 20 to 30% too narrow, by our tests.", "With spin–orbit coupling a gap in r²SCAN+rVV10 is usually too narrow, so it needn't be nearer the real one than the gap without."], "values": {"mean_charges_e": {"K": 0.82, "Ca": 1.47, "In": 0.73, "Te": -1.01}, "charges_of_unlike_sites_e": {"Te1": -0.97, "Te2": -1.03}, "mean_basin_volumes_Å3": {"K": 23.2, "Ca": 14.8, "In": 23.0, "Te": 50.6}}, "structure": {"cell": {"a": 4.501, "b": 15.586, "c": 12.14}, "sites": [["K", "4c", 0, 0.2464, 0.25], ["Ca", "4a", 0, 0, 0], ["In", "4c", 0, 0.5397, 0.25], ["Te", "4c", 0, 0.9245, 0.25], ["Te", "8f", 0, 0.3633, 0.5615]], "relaxed_in": "r²SCAN+rVV10", "starting_structure": "a calculated one from the Open Quantum Materials Database"}, "ground_state": {"method": "r²SCAN+rVV10", "program": "our DFT code", "energy_above_hull_meV_per_atom": 47, "magnetic_order": "none"}, "run_times": {"this_property": ["Our DFT code, r²SCAN+rVV10 single point with Bader charges (12 atoms, 96 k-points): 49 s on 4 vCPUs (Intel Xeon)."]}}